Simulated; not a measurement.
{"formula": "BaPt3Ge3", "space_group": "Pm-3n", "property": "optical response and colour of a metal", "method": {"name": "r²SCAN", "program": "dft", "known_error": "In our tests on 21 metals, its reflectance near 633 nm missed the measured one by 4 percentage points in the median, but by 19 to 28 in copper, TiN and AuAl₂, and in an earlier test by 38 in VN."}, "notes": ["The spectrum is that of independent particles, without local fields or spin–orbit coupling. The free electrons' damping isn't calculated, but taken as 0.1 eV. The transitions between bands are smeared by 0.1 eV, and their lifetimes, which would smooth peaks and dips, are left out.", "A reflectance is a flat surface's at normal incidence, and the colour is that of its mirror reflection in daylight. They and ε are means over polarisations. The film is free-standing and has that mean ε, and the sunlight is AM1.5G. The sphere is far smaller than the wavelength, and a value for a range is a mean over photon energy.", "The lowest plasmon is taken as the first energy at which ε₁ rises through zero with an ε₂ under 2, or under 5 if that zero is sharp. The strongest peak of energy loss can lie far higher. Over 8 eV ε₁ often grazes zero, so the plasmon can be many eV wide, and another zero could have counted. Its energy hasn't been tested against measurement."], "values": {"unscreened_plasma_energy_of_free_electrons_eV": 3.2, "lowest_plasmon_eV": 11.86, "interband_onset_eV": null, "reflectance_percent": {"450 nm": 56, "550 nm": 58, "633 nm": 62, "650 nm": 65}, "permittivity_at_633_nm": {"ε1": -7.7, "ε2": 11}, "interband_ε2": {"0.5 eV": 100, "0.75 eV": 58, "1 eV": 40, "1.25 eV": 33, "1.5 eV": 19, "2 eV": 11, "3 eV": 5.9, "5 eV": 6.5}, "plasmonic_quality_−ε1/ε2_at_633_nm": 0.72, "colour_CIELAB": {"L*": 81, "a*": 1, "b*": 2, "C*": 3}, "sunlight_absorbed_by_an_opaque_piece_percent": 33, "daylight_through_a_10_nm_film_percent": 35, "absorption_of_a_small_sphere_in_water_um2_per_um3": {"400 to 700 nm": 30, "700 to 1350 nm": 4.4}, "mean_interband_ε2_from_800_to_2500_nm": 45}, "structure": {"cell": {"a": 6.877}, "sites": [["Ba", "2a", 0, 0, 0], ["Pt", "6c", 0.25, 0, 0.5], ["Ge", "6d", 0.25, 0.5, 0]], "relaxed_in": "r²SCAN", "starting_structure": "a calculated one from the Alexandria database"}, "ground_state": {"method": "r²SCAN", "program": "dft", "energy_above_hull_meV_per_atom": 101, "magnetic_order": "none"}, "notes_on_the_results": {"notes": ["The mean ε₁ first rises through zero at 3.65 eV, but with an ε₂ of 4.2 that is too damped to count as a plasmon. With such a loss a zero counts only if its width is under a fifth of its energy, and this one's width is 1.31 eV. The lowest zero that is sharp, or has little loss, is the plasmon at 11.86 eV.", "Up to 8 eV, the mean ε₂ of the transitions between bands has a local peak of 7.5 at 4.4 eV. It is already over 1 at 0.3 eV, the lowest energy that is looked at, so no onset is given. A clear window, in which it stays under 1 just above the plasmon, is looked for only where the plasmon lies under 5 eV.", "Between 0.5 and 5 eV, a small sphere of it in water absorbs with its most prominent peak at 3.39 eV, where its cross-section for each volume is 66 μm² per μm³ and ε is −1.6 + 4.7i. The sphere's plasmon needs ε₁ near −3.5 and a small ε₂."]}, "run_times": {"this_property": ["r²SCAN single point with independent-particle optics (14 atoms, 256 k-points, 238 bands, k·p interpolation between the k-points): 2.5 min on 4 vCPUs (Intel Xeon)."]}}